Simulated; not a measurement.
{"formula": "ScAl(BO3)2", "space_group": "R-3", "property": "lattice thermal conductivity", "of": {"temperature_K": 600}, "method": {"name": "the phonons' Boltzmann equation with three-phonon, four-phonon and isotope scattering, and wave-like tunnelling between branches, on forces from r²SCAN", "program": "The DFT code, phono3py 4.13 and FourPhonon 1.3, with our own scripts for the force constants", "known_error": "In our test of r²SCAN near 300 K on 44 crystals that are bonded in three dimensions, it lay typically 13% above single crystals' measured values and 50% above polycrystals', and one in ten was off by a factor of 2."}, "notes": ["The conductivity is a mean over directions, for the perfect lattice as it is at 0 K, whether or not that survives to this temperature.", "The force constants were fitted to the forces in 142 randomly displaced supercells, with Born charges found by perturbation theory with r²SCAN.", "The strongest bonds set the cubic forces' share, which says little of a loosely held atom.", "The carriers' medians are weighted by the heat that each mode carries, and that of the free path needn't be the product of the other two. These medians follow whichever modes still carry the heat, so more scattering can raise them.", "Branches are counted from the lowest at each wavevector.", "The phonons' mesh has 1,089 wavevectors, and a listed mode's share of the heat is that of all its equivalent wavevectors together. The modes nearest Γ also stand for the longer waves that the mesh misses, so their shares, and those of the lowest frequencies, depend on the mesh.", "Tunnelling between branches is in the conductivity, and is left out of the shares of the heat and of the medians.", "The crystal is taken as perfectly ordered, and any mixing of its elements on one kind of site, as in a solid solution, would usually lower the conductivity, and greatly if their masses differ widely.", "Wavevectors q are in the reciprocal axes of the conventional cell.", "The remaining notes are on the crystal's structure and ground state.", "The gap in r²SCAN is typically 20 to 30% too narrow, by our tests."], "values": {"conductivity_W_per_m_K": 10, "conductivity_by_axis_W_per_m_K": {"a": 11, "b": 11, "c": 9.1}, "isotopically_pure_conductivity_W_per_m_K": 10, "conductivity_in_100_nm_grains_W_per_m_K": 7.9, "conductivity_by_axis_within_one_100_nm_grain_W_per_m_K": {"a": 8.5, "b": 8.5, "c": 6.7}, "frequency_below_which_heat_is_carried_in_100_nm_grains_cm-1": {"50%": 160, "90%": 378}, "percent_of_heat_by_the_lowest_three_branches_in_100_nm_grains": 67, "lattice_thermal_diffusivity_mm2_per_s": 2.6, "isochoric_heat_capacity_MJ_per_m3_K": 3.87, "heat_carriers": {"median_free_path_nm": 17, "median_speed_km_per_s": 5.1, "median_lifetime_ps": 3.2, "percent_of_heat_capacity_that_carries_half_the_heat": 1.2}, "frequency_below_which_heat_is_carried_cm-1": {"50%": 142, "90%": 349}, "percent_of_heat_by_frequency_cm-1": {"0 to 100": 34, "100 to 150": 21, "150 to 200": 17, "200 to 250": 9, "250 to 300": 5, "300 to 350": 5, "350 to 400": 3, "400 to 450": 2, "over 450": 5}, "percent_of_heat_by_branch": {"1": 23, "2": 25, "3": 26, "4": 5, "5": 3, "6": 3, "7 to 30": 16}, "modes_that_carry_the_most_heat": [{"branch": 3, "at": "q = (1/11, 0, 0)", "equivalent_wavevectors": 6, "frequency_cm-1": 84, "speed_km_per_s": 11, "lifetime_ps": 8.6, "percent_of_heat": 4.7}, {"branch": 3, "at": "q = (0, 0, 1/3)", "equivalent_wavevectors": 2, "frequency_cm-1": 66, "speed_km_per_s": 8.6, "lifetime_ps": 28, "percent_of_heat": 3.7}, {"branch": 2, "at": "q = (1/11, 0, 0)", "equivalent_wavevectors": 6, "frequency_cm-1": 50, "speed_km_per_s": 6.7, "lifetime_ps": 15, "percent_of_heat": 3.2}, {"branch": 2, "at": "q = (1/11, 0, 1/3)", "equivalent_wavevectors": 6, "frequency_cm-1": 59, "speed_km_per_s": 5.6, "lifetime_ps": 20, "percent_of_heat": 2.7}, {"branch": 1, "at": "q = (0, 1/11, 1/3)", "equivalent_wavevectors": 6, "frequency_cm-1": 61, "speed_km_per_s": 5.7, "lifetime_ps": 17, "percent_of_heat": 2.3}, {"branch": 3, "at": "q = (0, 1/11, 1/3)", "equivalent_wavevectors": 6, "frequency_cm-1": 98, "speed_km_per_s": 9.3, "lifetime_ps": 5.8, "percent_of_heat": 2.1}, {"branch": 3, "at": "q = (1/11, 0, 1/3)", "equivalent_wavevectors": 6, "frequency_cm-1": 107, "speed_km_per_s": 10, "lifetime_ps": 4.1, "percent_of_heat": 1.7}, {"branch": 1, "at": "q = (1/11, 0, 1/3)", "equivalent_wavevectors": 6, "frequency_cm-1": 54, "speed_km_per_s": 5.5, "lifetime_ps": 13, "percent_of_heat": 1.6}], "heat_capacity_weighted_anharmonic_linewidth_percent_of_frequency": 2.0, "cubic_forces_at_classical_thermal_displacements_percent_of_harmonic": 17, "four_phonon_percent_of_heat_carrying_phonons_scattering": 7, "tunnelling_percent_of_conductivity": 7}, "structure": {"cell": {"a": 4.603, "c": 14.594}, "sites": [["Sc", "3a", 0, 0, 0], ["Al", "3b", 0, 0, 0.5], ["B", "6c", 0, 0, 0.2425], ["O", "18f", 0.0226, 0.3097, 0.2443]], "relaxed_in": "r²SCAN", "starting_structure": "a calculated one, made by putting other elements into a structure from the Materials Project or the Crystallography Open Database and relaxing it with the learned potential PET-OMat"}, "ground_state": {"method": "r²SCAN", "program": "dft", "energy_above_hull_meV_per_atom": 2, "magnetic_order": "none"}, "notes_on_the_results": {"notes": ["The conductivity would be 7% higher without four-phonon scattering, and 1% higher in the relaxation-time approximation.", "Our own correction for the longest sound waves, which phono3py's mesh samples poorly, gives 11% of the conductivity.", "The grains' walls are taken to scatter every phonon. The conductivity in grains includes 0.68 W/(m K) of tunnelling, which was calculated again with the walls' scattering added to the modes' widths. The values by axis within one grain include tunnelling.", "Tunnelling isn't calculated again for the mean values without four-phonon scattering and with one isotope of each element, but is held at 0.68 W/(m K).", "By the fitted force constants, the lowest optical mode at Γ is 228 cm⁻¹, with 53% of its kinetic energy on Sc and 42% on O; and the lowest mode of the waves that double the cell, at q = (0, 1/2, 1), is 153 cm⁻¹, moving the atoms mostly perpendicular to c, with 52% of its kinetic energy on Sc, 26% on O and 15% on Al. A mode can be low because its atoms are heavy, so these shares needn't show which atom is held most loosely.", "A separate calculation of its harmonic spectrum, by frozen waves, found no imaginary mode at its own wavevectors."]}, "run_times": {"this_property": ["Drawing of randomly displaced supercells: 2 s on 4 vCPUs (Intel Xeon).", "r²SCAN single point, 146 runs: from 5 s (30 atoms, 12 k-points) to 44 s (50 atoms, 12 k-points) on 4 vCPUs, summing to 30 min.", "r²SCAN DFPT permittivity and Born charges with their ground state (10 atoms, 100 k-points, further k-points of its own for the field's response): 8 s on 4 vCPUs (AMD EPYC 9R45).", "phono3py and FourPhonon, phonon Boltzmann transport with three-phonon scattering and randomly sampled four-phonon processes, after a fit of force constants to given forces (10 atoms, 1,089 three-phonon q-points): 4.5 min on 16 vCPUs (AMD EPYC).", "Together these used 3.2 vCPU-hours."]}}